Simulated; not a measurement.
{"series": "Core levels after adsorption of compounds of Zr on hydroxylated α-Al₂O₃(0001), with 15.3 bridging OH per nm²", "what_changes": "the ligands", "about": "These values are gathered from the members' own records, and the series may have further members that aren't given here. A pair of members is compared in the methods that have both. The methods disagree on it if two put it in opposite orders, each by more than any stated margin, and it's otherwise too close to tell if one is within that margin. Signs are counted likewise. A percentage is null where the mean size is within the margin. Agreement between methods doesn't show that they're right.", "quantities": [{"quantity": "Zr 3d5/2 binding energy from the clean face's vacuum level, in eV", "methods_and_checks": ["Plane-wave PAW DFT in VASP 6.6.1, as the difference of total energies with and without a core hole, corrected on a surface for the hole's periodic images. Each functional takes the same structure, which r²SCAN+rVV10 in our DFT code relaxed, mostly from a learned potential's proposal. Each element's binding energies are tied to one measured line, so the functionals' agreement on their size shows little, and it's their changes between members that test them. The runs have a frozen core, and on our test molecules r²SCAN's 2p shifts of Al, Si, P and S were on average 6 to 7% larger than all-electron PySCF's, by up to 0.6 eV, and some metals' were off by as large a share or more. A small shift whose initial- and final-state parts nearly cancel can be off by a larger one. A member with unlike atoms of an element gives the sort that its note names. Unless the quantity names an element, that atom can be of another element from one member to the next, as the one that binds comes first. Outside metals each face has its own zero, its vacuum level, so a change of binding energy between faces includes that of their potentials, and spectra wouldn't show it as it stands. Members can differ in their site and coverage, and their own records have the known errors."], "members": [{"member": "ZrF4", "note": "3d5/2 of Zr in ZrF4, bonded to 4 F, and to 3 O of the surface; its sort is unchecked against measurements", "r²SCAN": 186.49, "HSE06": 186.55, "PBEsol": 186.1}, {"member": "ZrCl4", "note": "3d5/2 of Zr in ZrCl4, bonded to 4 Cl, and to 3 O of the surface; its sort is unchecked against measurements", "r²SCAN": 186.49, "HSE06": 186.49, "PBEsol": 186.06}, {"member": "ZrBr4", "note": "3d5/2 of Zr in ZrBr4, bonded to 4 Br, and to 3 O of the surface; its sort is unchecked against measurements", "r²SCAN": 186.34, "HSE06": 186.34, "PBEsol": 185.93}, {"member": "ZrI4", "note": "3d5/2 of Zr in ZrI4, bonded to 4 I, and to 3 O of the surface; its sort is unchecked against measurements", "r²SCAN": 186.12, "HSE06": 186.12, "PBEsol": 185.74}, {"member": "Zr(OMe)4", "note": "3d5/2 of Zr in Zr(OMe)4, bonded to 4 O, and to 3 O of the surface; its sort is unchecked against measurements", "r²SCAN": 185.5, "HSE06": 185.55, "PBEsol": 185.14}, {"member": "Zr(NMe2)4", "note": "3d5/2 of Zr in Zr(NMe2)4, bonded to 4 N, and to O of the surface; its sort is unchecked against measurements", "r²SCAN": 184.8, "HSE06": 184.82, "PBEsol": 184.5}, {"member": "ZrCp(NMe2)3", "note": "3d5/2 of Zr in ZrCp(NMe2)3 (which has no bond to the surface), bonded to 3 N and 5 C; its sort is unchecked against measurements", "r²SCAN": 184.6, "HSE06": 184.53, "PBEsol": 184.32}, {"member": "Zr(NEtMe)4", "note": "3d5/2 of Zr in Zr(NEtMe)4, bonded to 4 N, and to O of the surface; its sort is unchecked against measurements", "r²SCAN": 184.79, "HSE06": 184.8, "PBEsol": 184.49}], "agreement": {"margin": 0.1, "all methods": {"on_each_member's_sign": {"agree": 8, "disagree": 0}, "on_each_pair's_order": {"agree": 26, "disagree": 0, "too_close_to_tell": 2}}, "HSE06 against r²SCAN": {"on_each_member's_sign": {"agree": 8, "disagree": 0}, "on_each_pair's_order": {"agree": 26, "disagree": 0, "too_close_to_tell": 2}, "mean_difference": 0.00875, "mean_absolute_difference_as_percent_of_the_mean_size": 0.0, "mean_absolute_difference_in_changes_between_members_as_percent_of_their_mean_size": 4.6}, "PBEsol against r²SCAN": {"on_each_member's_sign": {"agree": 8, "disagree": 0}, "on_each_pair's_order": {"agree": 26, "disagree": 0, "too_close_to_tell": 2}, "mean_difference": -0.356, "mean_absolute_difference_as_percent_of_the_mean_size": 0.2, "mean_absolute_difference_in_changes_between_members_as_percent_of_their_mean_size": 7.0}}}, {"quantity": "shift of the named atom's line from the free molecule's, in eV", "methods_and_checks": ["Plane-wave PAW DFT in VASP 6.6.1, as the difference of total energies with and without a core hole, corrected on a surface for the hole's periodic images. Each functional takes the same structure, which r²SCAN+rVV10 in our DFT code relaxed, mostly from a learned potential's proposal. Each element's binding energies are tied to one measured line, so the functionals' agreement on their size shows little, and it's their changes between members that test them. The runs have a frozen core, and on our test molecules r²SCAN's 2p shifts of Al, Si, P and S were on average 6 to 7% larger than all-electron PySCF's, by up to 0.6 eV, and some metals' were off by as large a share or more. A small shift whose initial- and final-state parts nearly cancel can be off by a larger one. A member with unlike atoms of an element gives the sort that its note names. Unless the quantity names an element, that atom can be of another element from one member to the next, as the one that binds comes first. Outside metals each face has its own zero, its vacuum level, so a change of binding energy between faces includes that of their potentials, and spectra wouldn't show it as it stands. Members can differ in their site and coverage, and their own records have the known errors."], "members": [{"member": "ZrF4", "note": "3d5/2 of Zr in ZrF4, bonded to 4 F, and to 3 O of the surface; counted from free ZrF4's Zr bonded to 4 F; its sort is unchecked against measurements", "r²SCAN": -4.16, "HSE06": -4.22, "PBEsol": -4.2}, {"member": "ZrCl4", "note": "3d5/2 of Zr in ZrCl4, bonded to 4 Cl, and to 3 O of the surface; counted from free ZrCl4's Zr bonded to 4 Cl; its sort is unchecked against measurements", "r²SCAN": -2.86, "HSE06": -2.86, "PBEsol": -2.9}, {"member": "ZrBr4", "note": "3d5/2 of Zr in ZrBr4, bonded to 4 Br, and to 3 O of the surface; counted from free ZrBr4's Zr bonded to 4 Br; its sort is unchecked against measurements", "r²SCAN": -2.46, "HSE06": -2.44, "PBEsol": -2.48}, {"member": "ZrI4", "note": "3d5/2 of Zr in ZrI4, bonded to 4 I, and to 3 O of the surface; counted from free ZrI4's Zr bonded to 4 I; its sort is unchecked against measurements", "r²SCAN": -1.96, "HSE06": -1.95, "PBEsol": -1.98}, {"member": "Zr(OMe)4", "note": "3d5/2 of Zr in Zr(OMe)4, bonded to 4 O, and to 3 O of the surface; counted from free Zr(OMe)4's Zr bonded to 4 O; its sort is unchecked against measurements", "r²SCAN": -1.41, "HSE06": -1.43, "PBEsol": -1.44}, {"member": "Zr(NMe2)4", "note": "3d5/2 of Zr in Zr(NMe2)4, bonded to 4 N, and to O of the surface; counted from free Zr(NMe2)4's Zr bonded to 4 N; its sort is unchecked against measurements", "r²SCAN": -0.42, "HSE06": -0.4, "PBEsol": -0.43}, {"member": "ZrCp(NMe2)3", "note": "3d5/2 of Zr in ZrCp(NMe2)3 (which has no bond to the surface), bonded to 3 N and 5 C; counted from free ZrCp(NMe2)3's Zr bonded to 3 N and 5 C; its sort is unchecked against measurements", "r²SCAN": -0.86, "HSE06": -0.87, "PBEsol": -0.87}, {"member": "Zr(NEtMe)4", "note": "3d5/2 of Zr in Zr(NEtMe)4, bonded to 4 N, and to O of the surface; counted from free Zr(NEtMe)4's Zr bonded to 4 N; its sort is unchecked against measurements", "r²SCAN": -0.36, "HSE06": -0.36, "PBEsol": -0.38}], "agreement": {"margin": 0.1, "all methods": {"on_each_member's_sign": {"agree": 8, "disagree": 0}, "on_each_pair's_order": {"agree": 27, "disagree": 0, "too_close_to_tell": 1}}, "HSE06 against r²SCAN": {"on_each_member's_sign": {"agree": 8, "disagree": 0}, "on_each_pair's_order": {"agree": 27, "disagree": 0, "too_close_to_tell": 1}, "mean_difference": -0.005, "mean_absolute_difference_as_percent_of_the_mean_size": 1.0, "mean_absolute_difference_in_changes_between_members_as_percent_of_their_mean_size": 1.9}, "PBEsol against r²SCAN": {"on_each_member's_sign": {"agree": 8, "disagree": 0}, "on_each_pair's_order": {"agree": 27, "disagree": 0, "too_close_to_tell": 1}, "mean_difference": -0.0238, "mean_absolute_difference_as_percent_of_the_mean_size": 1.3, "mean_absolute_difference_in_changes_between_members_as_percent_of_their_mean_size": 0.9}}}, {"quantity": "shift from the substrate's own line, of a surface atom that the species has changed, in eV", "methods_and_checks": ["Plane-wave PAW DFT in VASP 6.6.1, as the difference of total energies with and without a core hole, corrected on a surface for the hole's periodic images. Each functional takes the same structure, which r²SCAN+rVV10 in our DFT code relaxed, mostly from a learned potential's proposal. Each element's binding energies are tied to one measured line, so the functionals' agreement on their size shows little, and it's their changes between members that test them. The runs have a frozen core, and on our test molecules r²SCAN's 2p shifts of Al, Si, P and S were on average 6 to 7% larger than all-electron PySCF's, by up to 0.6 eV, and some metals' were off by as large a share or more. A small shift whose initial- and final-state parts nearly cancel can be off by a larger one. A member with unlike atoms of an element gives the sort that its note names. Unless the quantity names an element, that atom can be of another element from one member to the next, as the one that binds comes first. Outside metals each face has its own zero, its vacuum level, so a change of binding energy between faces includes that of their potentials, and spectra wouldn't show it as it stands. Members can differ in their site and coverage, and their own records have the known errors."], "members": [{"member": "ZrF4", "note": "1s of surface O bonded to H and 2 Al, and to Zr of the species; its sort is unchecked against measurements", "r²SCAN": 1.71, "HSE06": 1.76, "PBEsol": 1.58}, {"member": "ZrCl4", "note": "1s of surface O bonded to H and 2 Al, and to Zr of the species; its sort is unchecked against measurements", "r²SCAN": 1.84, "HSE06": 1.88, "PBEsol": 1.71}, {"member": "ZrBr4", "note": "1s of surface O bonded to H and 2 Al, and to Zr of the species; its sort is unchecked against measurements", "r²SCAN": 1.83, "HSE06": 1.87, "PBEsol": 1.7}, {"member": "ZrI4", "note": "1s of surface O bonded to H and 2 Al, and to Zr of the species; its sort is unchecked against measurements", "r²SCAN": 1.82, "HSE06": 1.86, "PBEsol": 1.69}, {"member": "Zr(OMe)4", "note": "1s of surface O bonded to H and 2 Al, and to Zr of the species; its sort is unchecked against measurements", "r²SCAN": 1.53, "HSE06": 1.56, "PBEsol": 1.4}, {"member": "Zr(NMe2)4", "note": "1s of surface O bonded to H and 2 Al, and to Zr of the species; its sort is unchecked against measurements", "r²SCAN": 1.47, "HSE06": 1.52, "PBEsol": 1.31}, {"member": "Zr(NEtMe)4", "note": "1s of surface O bonded to H and 2 Al, and to Zr of the species; its sort is unchecked against measurements", "r²SCAN": 1.24, "HSE06": 1.27, "PBEsol": 1.08}], "agreement": {"margin": 0.1, "all methods": {"on_each_member's_sign": {"agree": 7, "disagree": 0}, "on_each_pair's_order": {"agree": 16, "disagree": 0, "too_close_to_tell": 5}}, "HSE06 against r²SCAN": {"on_each_member's_sign": {"agree": 7, "disagree": 0}, "on_each_pair's_order": {"agree": 16, "disagree": 0, "too_close_to_tell": 5}, "mean_difference": 0.04, "mean_absolute_difference_as_percent_of_the_mean_size": 2.4, "mean_absolute_difference_in_changes_between_members_as_percent_of_their_mean_size": 3.6}, "PBEsol against r²SCAN": {"on_each_member's_sign": {"agree": 7, "disagree": 0}, "on_each_pair's_order": {"agree": 17, "disagree": 0, "too_close_to_tell": 4}, "mean_difference": -0.139, "mean_absolute_difference_as_percent_of_the_mean_size": 8.5, "mean_absolute_difference_in_changes_between_members_as_percent_of_their_mean_size": 5.3}}}, {"quantity": "C 1s binding energy from the clean face's vacuum level, in eV", "methods_and_checks": ["Plane-wave PAW DFT in VASP 6.6.1, as the difference of total energies with and without a core hole, corrected on a surface for the hole's periodic images. Each functional takes the same structure, which r²SCAN+rVV10 in our DFT code relaxed, mostly from a learned potential's proposal. Each element's binding energies are tied to one measured line, so the functionals' agreement on their size shows little, and it's their changes between members that test them. The runs have a frozen core, and on our test molecules r²SCAN's 2p shifts of Al, Si, P and S were on average 6 to 7% larger than all-electron PySCF's, by up to 0.6 eV, and some metals' were off by as large a share or more. A small shift whose initial- and final-state parts nearly cancel can be off by a larger one. A member with unlike atoms of an element gives the sort that its note names. Unless the quantity names an element, that atom can be of another element from one member to the next, as the one that binds comes first. Outside metals each face has its own zero, its vacuum level, so a change of binding energy between faces includes that of their potentials, and spectra wouldn't show it as it stands. Members can differ in their site and coverage, and their own records have the known errors."], "members": [{"member": "Zr(OMe)4", "note": "1s of C in Zr(OMe)4, bonded to 3 H and O; its sort is unchecked against measurements", "r²SCAN": 290.13, "HSE06": 290.12, "PBEsol": 290.1}, {"member": "Zr(NMe2)4", "note": "1s of C in Zr(NMe2)4, bonded to 3 H and N; its sort is unchecked against measurements", "r²SCAN": 289.68, "HSE06": 289.69, "PBEsol": 289.66}, {"member": "ZrCp(NMe2)3", "note": "1s of C in ZrCp(NMe2)3 (which has no bond to the surface), bonded to 3 H and N; its sort is unchecked against measurements", "r²SCAN": 289.59, "HSE06": 289.58, "PBEsol": 289.55}, {"member": "Zr(NEtMe)4", "note": "1s of C in Zr(NEtMe)4, bonded to 3 H and N; its sort is unchecked against measurements", "r²SCAN": 289.71, "HSE06": 289.73, "PBEsol": 289.69}], "agreement": {"margin": 0.1, "all methods": {"on_each_member's_sign": {"agree": 4, "disagree": 0}, "on_each_pair's_order": {"agree": 4, "disagree": 0, "too_close_to_tell": 2}}, "HSE06 against r²SCAN": {"on_each_member's_sign": {"agree": 4, "disagree": 0}, "on_each_pair's_order": {"agree": 4, "disagree": 0, "too_close_to_tell": 2}, "mean_difference": 0.0025, "mean_absolute_difference_as_percent_of_the_mean_size": 0.0, "mean_absolute_difference_in_changes_between_members_as_percent_of_their_mean_size": 6.7}, "PBEsol against r²SCAN": {"on_each_member's_sign": {"agree": 4, "disagree": 0}, "on_each_pair's_order": {"agree": 4, "disagree": 0, "too_close_to_tell": 2}, "mean_difference": -0.0275, "mean_absolute_difference_as_percent_of_the_mean_size": 0.0, "mean_absolute_difference_in_changes_between_members_as_percent_of_their_mean_size": 4.2}}}, {"quantity": "N 1s binding energy from the clean face's vacuum level, in eV", "methods_and_checks": ["Plane-wave PAW DFT in VASP 6.6.1, as the difference of total energies with and without a core hole, corrected on a surface for the hole's periodic images. Each functional takes the same structure, which r²SCAN+rVV10 in our DFT code relaxed, mostly from a learned potential's proposal. Each element's binding energies are tied to one measured line, so the functionals' agreement on their size shows little, and it's their changes between members that test them. The runs have a frozen core, and on our test molecules r²SCAN's 2p shifts of Al, Si, P and S were on average 6 to 7% larger than all-electron PySCF's, by up to 0.6 eV, and some metals' were off by as large a share or more. A small shift whose initial- and final-state parts nearly cancel can be off by a larger one. A member with unlike atoms of an element gives the sort that its note names. Unless the quantity names an element, that atom can be of another element from one member to the next, as the one that binds comes first. Outside metals each face has its own zero, its vacuum level, so a change of binding energy between faces includes that of their potentials, and spectra wouldn't show it as it stands. Members can differ in their site and coverage, and their own records have the known errors."], "members": [{"member": "Zr(NMe2)4", "note": "1s of N in Zr(NMe2)4, bonded to 2 C and Zr; the mean of 1 at 401.50 and 3 at 401.93 in r²SCAN; its sort is unchecked against measurements", "r²SCAN": 401.82, "HSE06": 401.85, "PBEsol": 402.01}, {"member": "ZrCp(NMe2)3", "note": "1s of N in ZrCp(NMe2)3 (which has no bond to the surface), bonded to 2 C and Zr; its sort is unchecked against measurements", "r²SCAN": 401.83, "HSE06": 401.83, "PBEsol": 402.01}, {"member": "Zr(NEtMe)4", "note": "1s of N in Zr(NEtMe)4, bonded to 2 C and Zr; its sort is unchecked against measurements", "r²SCAN": 401.86, "HSE06": 401.9, "PBEsol": 402.04}], "agreement": {"margin": 0.1, "all methods": {"on_each_member's_sign": {"agree": 3, "disagree": 0}, "on_each_pair's_order": {"agree": 0, "disagree": 0, "too_close_to_tell": 3}}, "HSE06 against r²SCAN": {"on_each_member's_sign": {"agree": 3, "disagree": 0}, "on_each_pair's_order": {"agree": 0, "disagree": 0, "too_close_to_tell": 3}, "mean_difference": 0.0233, "mean_absolute_difference_as_percent_of_the_mean_size": 0.0, "mean_absolute_difference_in_changes_between_members_as_percent_of_their_mean_size": null}, "PBEsol against r²SCAN": {"on_each_member's_sign": {"agree": 3, "disagree": 0}, "on_each_pair's_order": {"agree": 0, "disagree": 0, "too_close_to_tell": 3}, "mean_difference": 0.183, "mean_absolute_difference_as_percent_of_the_mean_size": 0.0, "mean_absolute_difference_in_changes_between_members_as_percent_of_their_mean_size": null}}}]}